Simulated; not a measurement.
{"formula": "Li2Pb3PaS6", "space_group": "C2/m", "property": "refractive index and optical absorption", "method": {"name": "r²SCAN by independent particles, moved to HSE06's gap, without excitons, local fields, phonons or spin–orbit coupling", "program": "dft", "known_error": "In our test on PbTe, whose gap spin–orbit coupling nearly closes, this method falsely made it a solar cell of 28% efficiency."}, "notes": ["Spin–orbit coupling, which is left out, splits a partly filled f shell, and may change the gap and this spectrum markedly.", "The onsets share the error of HSE06's gap. We have no test on such magnets, and in our tests on four magnetic dioxides of actinides HSE06 missed the measured gap by 0.3 eV on average.", "Coordinates of k are in the reciprocal axes of the conventional cell.", "The remaining notes are on the crystal's structure and ground state.", "Few compounds of Pa have been made, so a missing competing phase is likelier than usual.", "A partly filled 5f shell has several states in r²SCAN, and a calculation can end in one that is up to 0.1 eV per atom above the lowest, with another gap and another ranking of the magnetic orders.", "r²SCAN puts the filled 5f levels of protactinium too high and the empty ones too low, so the real gap may be much wider than r²SCAN's.", "The ground state's two gaps alone don't show whether spin–orbit coupling has inverted the bands.", "With spin–orbit coupling a gap in r²SCAN is usually too narrow, unless the bands are inverted, so it needn't be nearer the real one than the gap without.", "r²SCAN can choose the wrong magnetic order, or give one to a crystal that really has none."], "caution": "Some of these results are doubtful; see the notes after them.", "structure": {"cell": {"a": 6.967, "b": 12.176, "c": 7.151, "beta": 108.02}, "sites": [["Li", "4g", 0, 0.1818, 0], ["Pb", "2c", 0, 0, 0.5], ["Pb", "4h", 0, 0.3332, 0.5], ["Pa", "2b", 0, 0.5, 0], ["S", "4i", 0.2617, 0, 0.243], ["S", "8j", 0.2398, 0.3391, 0.221]], "relaxed_in": "r²SCAN", "starting_structure": "a calculated one from the Alexandria database"}, "values": {"refractive_index_at_long_wavelengths": 2.57, "electronic_permittivity": 6.61, "refractive_index_at_589_nm": 2.72, "refractive_index_at_589_nm_by_polarisation": {"along a": 2.66, "along b": 2.67, "perpendicular to the ab plane": 2.83}, "birefringence_at_long_wavelengths": 0.131, "birefringence_at_589_nm": 0.171, "abbe_number": null, "onset_of_direct_absorption_at_1_per_μm_eV": 2.48, "onset_above_band_gap_eV": 0.37, "onset_of_direct_absorption_at_10_per_μm_eV": 4.33, "direct_absorption_at_589_nm_per_μm": 0, "efficiency_of_an_ideal_solar_cell_0.5_μm_thick_by_direct_absorption_percent": 9.0}, "ground_state": {"method": "r²SCAN", "program": "dft", "energy_above_hull_meV_per_atom": 33, "magnetic_order": "ferromagnetic", "kind_of_order_is_decided_in_this_method": false}, "notes_on_the_results": {"notes": ["Spin–orbit coupling takes much of r²SCAN's gap, so this spectrum, which lacks it, may be far from the real one.", "Every transition is moved up by 1.39 eV, which makes the least direct gap 2.14 eV, as in HSE06. The band gap in HSE06 is 2.11 eV, and without phonons nothing is absorbed between the two.", "The transition across r²SCAN's least direct gap, at the zone-boundary point k = (0.5, 0.5, −0.5), is forbidden or nearly so: its Kane energy 2|p|²/m is under 0.01 eV. The first transition at that point whose mean Kane energy is 1 eV or more lies 2.42 eV higher.", "Direct absorption that is under 1 per μm, but can still matter in a thick piece, begins at the least direct gap of 2.14 eV.", "Some polarisation reaches 1 per μm at 2.30 eV, and at 3.51 eV all of them do, a spread of 1.21 eV. The first polarisation lies at 4° from c and the last at 3° from a, 70° apart. In between, the strongest absorption falls back to 0.72 per μm, at 2.76 eV.", "Up to 9 eV, the mean ε₂, smoothed by 0.1 eV, has a peak of 18 at 6.2 eV.", "The mean index rises by 0.0902 from 656 to 486 nm, for an Abbe number of 19.1, which doesn't count, since the crystal absorbs at or near those wavelengths.", "Sunlight (AM1.5G) offers 12.3 mA/cm² above the band gap of 2.11 eV, of which a film 500 nm thick on a mirror, with no reflection at its front, absorbs 5.4. With only the radiative loss of a perfect absorber with that gap, a film's efficiency would be 9.0%. That is as uncertain as the absorption near the edge.", "The shift exceeds the gap that it corrects, so the strength of the absorption near the edge is uncertain. Where that absorption is strong, the index is uncertain too, even at long wavelengths. In a magnet one shift for all transitions is crude, and those within an ion's own shell, which colour many such crystals, are missing. With Pb and Pa, spin–orbit coupling could lower the edge by anything from almost nothing to about 1.2 eV, and no value from this spectrum is corrected for that. If p, d or f levels of Pb and Pa form a band edge, spin–orbit coupling mixes them, which can brighten a weak or forbidden transition, though not one that parity forbids, and can shrink the spread between polarisations. r²SCAN misplaces the f levels of Pa, so the transitions from or to them are unreliable.", "The remaining notes are on the crystal's structure and ground state.", "The ground state's moments on protactinium are the spins alone, without the orbital moments that spin–orbit coupling brings. The real moments on protactinium, and their order, may be quite different, or they may vanish.", "The magnetic order is undecided, since the lowest states are too close to rank with confidence.", "The gap depends on the order: in r²SCAN and on the same k-points, another state, with opposed spins and no net moment, has a gap that is 0.05 eV wider."]}, "run_times": {"this_property": ["HSE06 single point with band energies, 2 runs (12 atoms, 3×3×3 k-mesh, bands at 7 k-points, spin-polarised): 2.2 to 2.9 min each on 16 vCPUs.", "PBEsol+U single point, 2 runs (12 atoms, 12 k-points, spin-polarised): 12 to 17 s each on 4 vCPUs (Intel Xeon).", "PBEsol+U search for the lowest filling of the orbitals (12 atoms, 12 k-points, spin-polarised, light settings): 12 s on 4 vCPUs (Intel Xeon).", "r²SCAN single point with independent-particle optics, 2 runs (12 atoms, 160 k-points, spin-polarised): 20 s (1 k-point for the optics, 31 empty bands) and 17 min (66 empty bands, k·p interpolation between the k-points) on 16 vCPUs.", "Together these used 6.1 vCPU-hours."]}}